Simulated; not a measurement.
{"formula": "HfTiCSe", "space_group": "P-6m2", "property": "optical response and colour of a metal", "method": {"name": "r²SCAN", "program": "dft", "known_error": "In our tests on 21 metals, its reflectance near 633 nm missed the measured one by 4 percentage points in the median, but by 19 to 28 in copper, TiN and AuAl₂, and in an earlier test by 38 in VN."}, "notes": ["The spectrum is that of independent particles, without local fields or spin–orbit coupling. The free electrons' damping isn't calculated, but taken as 0.1 eV. The transitions between bands are smeared by 0.1 eV, and their lifetimes, which would smooth peaks and dips, are left out.", "A reflectance is a flat surface's at normal incidence, and the colour is that of its mirror reflection in daylight. They and ε are means over polarisations. The film is free-standing and has that mean ε, and the sunlight is AM1.5G. The sphere is far smaller than the wavelength, and a value for a range is a mean over photon energy. The dip is the lowest clear local minimum from 390 to 750 nm, and its place is only rough.", "The lowest plasmon is taken as the first energy at which ε₁ rises through zero with an ε₂ under 2, or under 5 if that zero is sharp. The strongest peak of energy loss can lie far higher. Over 8 eV ε₁ often grazes zero, so the plasmon can be many eV wide, and another zero could have counted. Its energy hasn't been tested against measurement."], "values": {"unscreened_plasma_energy_of_free_electrons_eV": 2.71, "least_unscreened_plasma_energy_over_polarisations_eV": 2.2, "polarisation_of_plasmon_and_onset": "across c", "lowest_plasmon_eV": 8.76, "interband_onset_eV": null, "reflectance_percent": {"450 nm": 30, "550 nm": 41, "633 nm": 48, "650 nm": 49}, "permittivity_at_633_nm": {"ε1": 0.14, "ε2": 10}, "dip_in_reflectance": {"wavelength_nm": 430, "reflectance_percent": 29}, "interband_ε2": {"0.5 eV": 47, "0.75 eV": 40, "1 eV": 36, "1.25 eV": 26, "1.5 eV": 20, "2 eV": 9.7, "3 eV": 7.6, "5 eV": 13}, "colour_CIELAB": {"L*": 70, "a*": 0, "b*": 13, "C*": 13}, "sunlight_absorbed_by_an_opaque_piece_percent": 49, "daylight_through_a_10_nm_film_percent": 42, "width_of_hyperbolic_range_eV": 0.0, "absorption_of_a_small_sphere_in_water_um2_per_um3": {"400 to 700 nm": 19, "700 to 1350 nm": 6.0}, "mean_interband_ε2_from_800_to_2500_nm": 33}, "structure": {"cell": {"a": 3.361, "c": 12.006}, "sites": [["Hf", "2g", 0, 0, 0.3374], ["Ti", "2h", "1/3", "2/3", 0.1494], ["C", "2i", "2/3", "1/3", 0.2391], ["Se", "1a", 0, 0, 0], ["Se", "1d", "1/3", "2/3", 0.5]], "relaxed_in": "r²SCAN", "starting_structure": "a calculated one from the Open Quantum Materials Database"}, "ground_state": {"method": "r²SCAN", "program": "dft", "energy_above_hull_meV_per_atom": 15, "magnetic_order": "none"}, "notes_on_the_results": {"notes": ["The free electrons' plasma energy is 2.71 eV (2.9 across c and 2.2 along c). The plasmon is given for light polarised across c, where the crystal conducts best. That polarisation's ε₁ first rises through zero at 0.66 eV, but with an ε₂ of 48 that is too damped to count as a plasmon. The lowest zero that is sharp, or has little loss, is the plasmon at 8.76 eV.", "Up to 8 eV, the mean ε₂ of the transitions between bands has a local peak of 14 at 5.0 eV. For light polarised across c, the ε₂ of the transitions between bands is already over 1 at 0.3 eV, the lowest energy that is looked at, so no onset is given. A clear window, in which it stays under 1 just above the plasmon, is looked for only where the plasmon lies under 5 eV.", "At 633 nm, by axis, ε is −3.9 + 9.5i across c and 8.3 + 11i along c. Depending on the polarisation, it reflects 52% across c and 39% along c, a contrast of 13 points.", "Between 0.5 and 5 eV, a small sphere of it in water absorbs with its most prominent peak at 2.50 eV, where its cross-section for each volume is 25 μm² per μm³ and ε is 0.19 + 6.4i for the polarisation that absorbs most. By 5 eV that cross-section has risen further, to 33. The sphere's plasmon needs ε₁ near −3.5 and a small ε₂.", "From 0.86 eV to 2.47 eV, ε₁ is negative for one polarisation and positive for another, and that is the widest of several such stretches. But to count as hyperbolic it has to be larger in size than ε₂ in both, and no such range is 0.05 eV wide. Within that stretch it comes nearest at 1.81 eV, where ε is −6.4 + 12i across c and 6.7 + 12i along c."]}, "run_times": {"this_property": ["r²SCAN single point with independent-particle optics (8 atoms, 676 k-points, 116 bands, k·p interpolation between the k-points): 75 s on 4 vCPUs (Intel Xeon)."]}}